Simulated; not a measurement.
{"formula": "FrMn4O8", "space_group": "C2/m", "property": "band gap", "method": {"name": "HSE06, without phonons or spin–orbit coupling", "program": "dft", "known_error": "In our tests on 44 magnetic insulators of 3d metals, HSE06 missed the measured gap, mostly an edge of absorption, by 0.7 eV on average, and was usually too wide."}, "notes": ["The least direct gap is taken within one spin.", "HSE06 can hold up moments and open a false gap in a compound that is really a metal, as many with one d electron or a mixed valence are.", "HSE06 with spin–orbit coupling isn't set up here for magnets.", "Spin–orbit coupling, which is left out, may change this gap.", "Coordinates of k are in the reciprocal axes of the conventional cell.", "The remaining notes are on the crystal's structure and ground state.", "Nearly all the compounds of Fr from which the hull is built are copies of like elements' compounds, so a missing competing phase is likelier than usual.", "r²SCAN+U can choose the wrong magnetic order, or give one to a crystal that really has none."], "caution": "The crystal's structure or ground state is in some doubt; see the notes after the results.", "structure": {"cell": {"a": 9.902, "b": 5.846, "c": 8.167, "beta": 114.57}, "sites": [["Fr", "2a", 0, 0, 0], ["Mn", "2c", 0, 0, 0.5], ["Mn", "2d", 0, 0.5, 0.5], ["Mn", "4f", 0.25, 0.25, 0.5], ["O", "4i", 0.2135, 0, 0.632], ["O", "4i", 0.2894, 0, 0.3734], ["O", "8j", 0.0426, 0.2338, 0.3671]], "relaxed_in": "r²SCAN+U (U = 1.7 eV on Mn)", "starting_structure": "a guess, made by putting other elements into another crystal's structure, with its cell estimated from like compounds, by learned potentials and a fit to DFT's volumes"}, "values": {"band_gap_eV": 1.38, "gap_type": "between opposite spins", "valence_top_at": "zone-boundary point k = (1, 0, −0.5)", "conduction_bottom_at": "zone-boundary point k = (0.5, 0.5, 0)", "least_direct_gap_eV": 1.77, "least_direct_gap_at": "zone-boundary point k = (1, 0, 0)", "band_gap_with_spin_orbit_eV": null, "sizes_of_the_largest_moments_within_atomic_spheres_μB": {"Mn": 3.3}}, "ground_state": {"method": "r²SCAN+U", "program": "dft", "energy_above_hull_meV_per_atom": 6, "band_gap_eV": 0.27, "band_gap_with_spin_orbit_eV": 0.27, "magnetic_order": "ferrimagnetic", "kind_of_order_is_decided_in_this_method": false}, "notes_on_the_results": {"notes": ["The valence top is in the majority spin, and the conduction bottom in the other.", "The remaining notes are on the crystal's structure and ground state.", "The magnetic order is undecided, since the lowest states are too close to rank with confidence."]}, "run_times": {"this_property": ["HSE06 single point with band energies, 2 runs (13 atoms, 45 k-points, spin-polarised): 55 s (bands at 9 k-points) and 57 s (bands at 5 k-points) on 32 vCPUs (Intel Xeon)."]}}